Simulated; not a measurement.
{"formula": "Sr3Cr2TiO9", "space_group": "C2", "property": "lattice thermal conductivity", "of": {"temperature_K": 600}, "method": {"name": "the phonons' Boltzmann equation with three-phonon, four-phonon and isotope scattering but none by spins, and wave-like tunnelling between branches, on forces from r²SCAN+U", "program": "The DFT code, phono3py 4.13 and FourPhonon 1.3, with our own scripts for the force constants", "known_error": "Our test against measurement left out runs that failed such a check."}, "notes": ["The crystal is taken as perfectly ordered, and any mixing of its elements on one kind of site, as in a solid solution, would usually lower the conductivity, and greatly if their masses differ widely.", "The forces are those of the antiferromagnetic state that was calculated, at 0 K. Heat that the spins carry is left out, and so is their scattering of phonons. That scattering would lower the lattice's part, above all where the spins are disordered. In our test at 300 K, MnF₂, MnO and MnTe, and NiO and Fe₂O₃ with a U, came out at 0.7 to 1.4 times their measured conductivities, but Cr₂O₃ at 3.4 times.", "An element's sites are numbered in the order in which the structure lists them.", "Wavevectors q are in the reciprocal axes of the conventional cell.", "The remaining notes are on the crystal's structure and ground state.", "The crystal's structure is within 0.1 Å of space group C2/m.", "r²SCAN+U can choose the wrong magnetic order, or give one to a crystal that really has none.", "With a U, an order of the d orbitals can distort a crystal far more than it really does."], "caution": "Some of these results are doubtful; see the notes after them.", "values": {"conductivity_W_per_m_K": null}, "structure": {"cell": {"a": 9.383, "b": 5.472, "c": 6.668, "beta": 90.81}, "sites": [["Sr", "2a", 0, 0, 0], ["Sr", "4c", 0.1675, 0.4999, 0.6682], ["Cr", "4c", 0.1659, 0.4982, 0.1635], ["Ti", "2b", 0, 0.0029, 0.5], ["O", "2a", 0, 0.5048, 0], ["O", "4c", 0.0819, 0.2468, 0.3309], ["O", "4c", 0.0834, 0.7431, 0.3303], ["O", "4c", 0.1717, 0.9982, 0.6692], ["O", "4c", 0.248, 0.2582, 0.0018]], "relaxed_in": "r²SCAN+U (U = 1 eV on Cr and 1.4 eV on Ti)", "starting_structure": "a calculated one from the Alexandria database"}, "ground_state": {"method": "r²SCAN+U", "program": "dft", "energy_above_hull_meV_per_atom": 17, "magnetic_order": "antiferromagnetic"}, "notes_on_the_results": {"notes": ["Those differ slightly, which adds to the error of any difference between the runs, and can by itself fail a check.", "The conductivity isn't settled, since the fitted force constants miss the cubic forces by 37.5%, where the limit is 25%. That is a failure of the fit, which in a magnet or a metal can come of the electrons changing their state as the atoms move.", "The solution itself came to 4.21 W/(m K), as a mean over directions. That and the figures below may be far off, and count as no values. The force constants were fitted to the forces in 70 randomly displaced supercells, with Born charges found by perturbation theory with PBEsol+U, on the crystal as relaxed in that, with a U of 2.8 eV on Cr.", "By direction, the solution came to 4.49 W/(m K) along a, 4.11 along b and 4.04 along c.", "The heat capacity is 3.40 MJ/(m³ K). In displacements as large as classical thermal motion's, the cubic forces are 21% of the harmonic ones. The strongest bonds set that figure, which says little of a loosely held atom. Over all the modes, most of which carry little heat, the phonons' widths are on average 5.6% of their frequencies. Four-phonon collisions make 12% of the scattering of those that carry the heat.", "Half of the heat is carried by phonons below 118 cm⁻¹, and nine tenths below 349, in a spectrum that reaches 815. Half is carried by free paths of over 2.7 nm, in modes that hold 3.0% of the heat capacity. Half is carried by phonons that are faster than 3.6 km/s, and half by those that live longer than 1.1 ps. These medians follow whichever modes still carry the heat, so more scattering can raise them.", "By frequency, in steps of 50 cm⁻¹ from zero, the shares of the heat are 10, 35, 11, 16, 10, 5, 3, 5 and 4%, with 2% above 450. By branch, counted from the lowest at each wavevector, the first 6 carry 12, 17, 19, 1, 1 and 1%, and the other 39 together 48%.", "These are the 8 modes with the largest shares of the heat on this mesh of 490 wavevectors, each with its number of equivalent wavevectors, its frequency, speed and lifetime, and their joint share: branch 3 at q = (0, 0, 1/7), ×2, 56 cm⁻¹, 7.6 km/s, 12 ps, 3.9%; branch 3 at q = (0, 1/7, 0), ×2, 67 cm⁻¹, 7.2 km/s, 6.9 ps, 2.7%; branch 3 at q = (1/5, 0, 0), ×2, 57 cm⁻¹, 7.6 km/s, 8.0 ps, 2.7%; branch 3 at q = (1/5, 1/7, 0), ×4, 86 cm⁻¹, 6.7 km/s, 4.2 ps, 2.2%; branch 3 at q = (0, 1/7, 1/7), ×4, 83 cm⁻¹, 6.5 km/s, 3.9 ps, 1.9%; branch 2 at q = (0, 1/7, 0), ×2, 41 cm⁻¹, 4.4 km/s, 11 ps, 1.7%; branch 2 at q = (0, 1/7, 1/7), ×4, 53 cm⁻¹, 4.3 km/s, 7.5 ps, 1.6%; branch 2 at q = (1/5, 1/7, 0), ×4, 52 cm⁻¹, 4.2 km/s, 6.8 ps, 1.4%. The modes nearest Γ also stand for the longer waves that the mesh misses, so their shares, and those of the lowest frequencies, depend on the mesh.", "It would be 9% higher without four-phonon scattering, the same with one isotope of each element, and 1% lower by relaxation times, which treat every collision as resisting the flow. Tunnelling between modes gives 33% of it, or 1.4 W/(m K), which is left out of the shares of the heat above. Our own correction for the longest sound waves, which phono3py's mesh samples poorly, gives 8% of the conductivity. In grains of 100 nm, whose walls scatter every phonon, it is 3.85 W/(m K), or 91% as much. That includes 1.4 W/(m K) of tunnelling, which was calculated again with the walls' scattering added to the modes' widths. Of the heat in those grains, tunnelling aside, half is carried below 148 cm⁻¹ and nine tenths below 362, and the lowest three branches carry 42%. With tunnelling, the conductivity within such a grain is 4.14 W/(m K) along a, 3.74 along b and 3.67 along c. Tunnelling isn't calculated again for the mean values without four-phonon scattering and with one isotope of each element, but is held at 1.4 W/(m K).", "By the fitted force constants, the lowest optical mode at Γ is 124 cm⁻¹, moving the atoms mostly along c, with 90% of its kinetic energy on Sr (90% on Sr2); and the lowest mode of the waves that double the cell, at q = (0, 0, 1/2), is 76 cm⁻¹, with 49% of its kinetic energy on O (19% on O4 and 18% on O2) and 37% on Sr (36% on Sr2). A mode can be low because its atoms are heavy, so these shares needn't show which atom is held most loosely.", "At 600 K its phonons are strongly damped. Heat then also shifts their frequencies, which is left out, and can change the value by a third or more.", "A separate calculation of its harmonic spectrum, by frozen waves, found no imaginary mode at its own wavevectors.", "The remaining notes are on the crystal's structure and ground state.", "The crystal's relaxation began in space group P-3m1 with 15 atoms in the primitive cell, and didn't keep that symmetry.", "In our tests on oxides of tetravalent or pentavalent Cr, so narrow a gap in r²SCAN with a U was typically a quarter of HSE06's. So it may be several times too narrow, though the only one that we could set against measurement was too wide."]}, "run_times": {"this_property": ["Drawing of randomly displaced supercells: 3 s on 4 vCPUs (AMD EPYC).", "r²SCAN+U single point, 73 runs (spin-polarised): from 68 s (90 atoms, 6 k-points) to 14 min (120 atoms, 2×2×2 k-mesh) on 16 vCPUs, summing to 4.6 h.", "r²SCAN+U single point, with its SCF unconverged (150 atoms, 2×2×2 k-mesh, spin-polarised): 1.9 h on 16 vCPUs (AMD EPYC).", "r²SCAN+U single point (150 atoms, 2×2×2 k-mesh, spin-polarised): 2.5 h on 32 vCPUs (Intel Xeon).", "PBEsol+U single point, 2 runs (30 atoms, 36 k-points, spin-polarised): 45 to 50 s each on 4 vCPUs (AMD EPYC).", "PBEsol+U single point (30 atoms, 192 k-points, spin-polarised): 54 s on 16 vCPUs (AMD EPYC).", "PBEsol+U search for the lowest filling of the orbitals (30 atoms, 12 k-points, spin-polarised, light settings): 3.2 min on 4 vCPUs (AMD EPYC).", "PBEsol+U relaxation, 2 runs (30 atoms, spin-polarised): 62 s (135 k-points, 2 steps) and 65 s (60 k-points, 9 steps) on 16 vCPUs (AMD EPYC).", "PBEsol+U single point with band energies, 3 runs (30 atoms, 135 k-points, spin-polarised): from 49 s (bands at 15 k-points) to 85 s (bands at 112 k-points) on 16 vCPUs (AMD EPYC), summing to 3.4 min.", "PBEsol+U DFPT permittivity and Born charges with their ground state (30 atoms, 135 k-points, further k-points of its own for the field's response, spin-polarised): 5.6 min on 16 vCPUs (AMD EPYC).", "phono3py and FourPhonon, phonon Boltzmann transport with three-phonon scattering and randomly sampled four-phonon processes, after a fit of force constants to given forces (15 atoms, 490 three-phonon q-points): 13 min on 16 vCPUs (AMD EPYC).", "Together these used 191 vCPU-hours."]}}